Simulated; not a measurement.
{"formula": "VCrAlC", "space_group": "P6_3mc", "property": "magnetic ground state among collinear orders", "method": {"name": "r²SCAN", "program": "dft", "known_error": "On metals of V to Ni other than oxides and halides in our tests, it told rightly whether a magnet has a net moment or is an antiferromagnet in 82 of 96, made strong magnets' net moments 14% too large on average, and gave moments to 13 of 22 that have no magnetic order. Its competing phases and elements may have used any of our builds. Put on one zero, their energies agreed within 0.13 meV per atom in nine of ten, but about one magnetic run in fifty ended in another state."}, "notes": ["The moments are spins alone, and a site's is that within a sphere whose radius is about 0.4 of its atom's shortest bond.", "r²SCAN puts the magnetic metals Cr, Fe and Co too low in energy beside many of their compounds, so one that has been made can seem unstable, most of all where that element is among its competing phases.", "Plain r²SCAN's moments in the antiferromagnetic metals that we tested were about right where the measured ones are large, but 1 to 2 μB too high where those are about 2 μB or less. Plain r²SCAN also gives moments, small or large, to many metals that have no magnetic order."], "caution": "Some of these results are doubtful; see the notes after them.", "structure": {"cell": {"a": 2.877, "c": 13.017}, "sites": [["V", "2b", "1/3", "2/3", 0], ["Cr", "2b", "1/3", "2/3", 0.33], ["Al", "2b", "1/3", "2/3", 0.6659], ["C", "2a", 0, 0, 0.4133]], "relaxed_in": "r²SCAN", "starting_structure": "a calculated one from the Open Quantum Materials Database"}, "values": {"magnetic_order": "antiferromagnetic", "kind_of_order_is_decided_in_this_method": true, "net_moment_μB_per_formula_unit": 0.0, "site_moments_μB": {"V": [0.31, -0.31], "Cr": [1.45, -1.45], "C": [0.05, -0.05]}, "list_of_orders": [{"order": "the ground state's order (spins opposed in 2/3 of the Cr–Cr pairs at 2.86 Å, 1/3 at 4.95 Å and 1/3 at 6.63 Å)", "energy_meV_per_magnetic_atom": -66}, {"order": "spins opposed in 2/3 of the Cr–Cr pairs at 2.86 Å, 1/3 at 4.95 Å and half at 6.63 Å", "energy_meV_per_magnetic_atom": -62}, {"order": "spins opposed in 2/3 of the Cr–Cr pairs at 2.86 Å, 1/3 at 4.95 Å and 2/3 at 6.63 Å", "energy_meV_per_magnetic_atom": -61}, {"order": "spins opposed in 2/3 of the Cr–Cr pairs at 2.86 Å, 2/3 at 4.95 Å and 1/3 at 6.63 Å", "energy_meV_per_magnetic_atom": -50}, {"order": "parallel spins (0.4 μB on Cr)", "energy_meV_per_magnetic_atom": 0}]}, "ground_state": {"method": "r²SCAN", "program": "dft", "energy_above_hull_meV_per_atom": 74}, "notes_on_the_results": {"notes": ["By their coarse meshes of k-points, the list's energies can be several meV off.", "Spins are opposed in 2/3 of the Cr–Cr pairs at 2.88 Å. The spins form (110) layers 1.4 Å apart, two up and two down.", "This is the lowest state found from 17 collinear starts. The list's distances and energies, per Cr, are from rougher runs with fewer k-points, on the structure relaxed from parallel spins. With the two compared states relaxed and with the full k-points, this state lies 95 meV per Cr below parallel spins. The list leaves out further states, from −40 up.", "By our own fit to the orders' energies, the Cr–Cr pairs at 2.86 Å favour opposed spins, yet this order has 1/3 of them parallel. So a non-collinear order, which this search leaves out, is likely to be lower.", "In its magnetic order, a distortion strains the crystal by up to 0.2% and shifts atoms by up to 0.01 Å, which is averaged out in the structure that is given."]}}